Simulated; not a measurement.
{"subject": "Diffusion of Zr along the Σ3 (112)[1-10] symmetric tilt boundary of Al (fcc)", "series": ["Solutes and the host's own atoms diffusing along the Σ3 (112)[1-10] symmetric tilt boundary of Al (fcc), in which the moving element changes", "Diffusion of Zr along grain boundaries of Al (fcc), in which the boundary changes", "Diffusion of Zr along the Σ3 (112)[1-10] symmetric tilt boundary of metals, in which the host changes"], "method": "Plane-wave PAW r²SCAN, at a cutoff of 300 eV, with no spin–orbit coupling, zero-point energy, tunnelling or entropy. The periodic cell has 128 sites and one defect, 8.9 Å from its images. Its size is fixed, as are the atoms at its second boundary, 13.4 Å away. The perfect crystal's cell has 108 sites, and meshes that are about as dense. The perfect crystal's lowest form was also relaxed in r²SCAN in a cell of 256 sites. That changes its lowest energy by -0.13 eV in r²SCAN, and the segregation energies count from there. PBEsol and RPBE take r²SCAN's change. The perfect crystal's barriers are still the smaller cell's. A learned potential proposed the defect's forms and the hops between them, some of several atoms at once, within about 4.5 Å of the boundary. An optimiser of ours then relaxed on r²SCAN's forces the forms that might be lowest, and the forms and saddles of the lowest routes, aiming at 0.03 eV/Å, on 4 k-points and with a Gaussian smearing of 0.25 eV. Those runs had no spin. It passed by those of the host's hops that the potential, corrected by the case's DFT results, put about 0.3 eV or more under their route's top. For some lesser hop it found only a path that stays under the route's top, and no saddle. Hops in which atoms pass from site to site in a ring round the cell were left out. Each relaxed hop was traced from end to end, in steps that move no atom by more than about 1 Å, so a short one may have no points but its ends and its top. No frequencies were calculated. Each energy is a single point on 26 k-points, with a search for lower electronic states, extrapolated from a smearing of 0.15 eV. There the program solves a few k-points and interpolates to the rest, and the search's trials take a coarser mesh. The other methods are such single points on r²SCAN's deciding structures, on 26 k-points, scaled to their own volume of Al: PBEsol (300 eV, lengths × 1.0048) and RPBE (300 eV, lengths × 1.0177). Lengths, charges and moments are r²SCAN's. A route is a chain of hops that carries Zr on without end, at least partly along the named direction, and its migration barrier is its highest point over that defect's lowest form. A guest and its vacancy or extra atom travel together, within about half the cell's width, so routes on which they part are left out. Each activation energy counts from the lowest state in its own cell, so where the boundary binds the mover it can have a higher one than the crystal and still carry more. An activation energy adds the cost of forming that defect from the lowest state of Zr in the same cell, with the host's atoms taken from or given to the perfect crystal.", "known_errors": "In random cases without a gap, a second search, twice as hard and on another potential, changed the easiest direction's value by 0.03 eV on average (2% of the mean value), and by over 0.1 eV in 4 of 32, and the other direction's by 0.02 eV on average (1% of the mean value), and by over 0.1 eV in 3 of 32. In tests, mostly of metals' grain boundaries, a new search in a cell of about twice the area changed the easiest direction's value by 0.15 eV on average (8% of the mean value), and by over 0.1 eV in 7 of 12, and the other direction's by 0.13 eV on average (6% of the mean value), and by over 0.1 eV in 3 of 11. One ordered boundary or interface at 0 K isn't a real one, which is more disordered and has many routes. Ti in Al still feels its images in these cells. ", "lab_check": "This sort missed its lab check, of activation energies in metals. Differences between guests in one metal were off by 0.41 eV, or 148% of their measured size. Differences between metals' self-diffusion were off by 0.50 eV, or 54% of their measured size. Most guests' measurements are of the triple product, which includes segregation, and were compared with the route's top over the guest in the perfect crystal. The median of three of our higher-energy boundaries stood for a polycrystal. Each was taken in its easiest direction, though a real polycrystal needs the harder ones too.", "clean_boundary": {"method": "r²SCAN", "crystal": "fcc", "sigma": 3, "disorientation_deg": 60.0, "energy_J_m2": 0.508, "excess_volume_A": 0.34, "work_of_separation_J_m2": 1.65, "roomiest_hole_radius_A": 2.2, "roomiest_hole_radius_in_the_bulk_A": 2.0, "repeat_in_coincidence_cells": 1, "found_by": "A search of 2,424 trials on interatomic potentials, ranked by the learned PET-MAD, varied the grains' slide, the boundary's number of atoms and its repeat, at the crystal's composition. r²SCAN relaxed the lowest candidates, and this is the lowest of those that ended soundly, or the simplest that ties with it."}, "doubts": ["Some of these results are doubtful; see the notes after them."], "in_the_perfect_crystal": [{"defect": "Zr on a site", "searched": {"PET-MAD": {"starts": 5, "forms": 1}, "r²SCAN": {"forms": 1}}, "forms": [{"form": "A", "Zr": {"neighbours_A": {"Al": [2.86, 2.86, 2.86, 2.86, 2.86, 2.86, 2.87, 2.87, 2.87, 2.87, 2.87, 2.87]}, "next_atom_beyond_those_A": 3.99, "Voronoi_volume_A3": 16.6, "from_the_nearest_Al_site_A": 0.0}, "over_the_lowest_form_eV": {"r²SCAN": 0.0}}], "lowest_form_over_the_lowest_state_of_Zr_here_eV": {"r²SCAN": 0.0, "PBEsol": 0.0, "RPBE": 0.0}}, {"defect": "Zr in place of Al, with one Al vacancy", "searched": {"PET-MAD": {"starts": 20, "forms": 5, "paths": 9}, "r²SCAN": {"forms": 5, "paths": 1}}, "forms": [{"form": "A", "Zr": {"neighbours_A": {"Al": [2.85, 2.86, 2.86, 2.86, 2.86, 2.86, 2.86, 2.86, 2.87, 2.88, 2.88, 2.88]}, "next_atom_beyond_those_A": 3.98, "Voronoi_volume_A3": 16.6, "from_the_nearest_Al_site_A": 0.03}, "emptiest_Al_site_before_it_was_emptied": {"neighbours_A": {"Al": [2.82, 2.82, 2.82, 2.82, 2.82, 2.82, 2.82, 2.82, 2.82, 2.82, 2.82, 2.82]}, "next_atom_beyond_those_A": 3.99, "Voronoi_volume_A3": 15.9}, "nearest_atom_to_that_site_now_A": 2.76, "Zr_to_that_A": 3.97, "over_the_lowest_form_eV": {"r²SCAN": 0.0}}, {"form": "B", "Zr": {"neighbours_A": {"Al": [2.85, 2.86, 2.86, 2.86, 2.86, 2.86, 2.87, 2.87, 2.87, 2.87, 2.88, 2.9]}, "next_atom_beyond_those_A": 3.98, "Voronoi_volume_A3": 16.7, "from_the_nearest_Al_site_A": 0.02}, "emptiest_Al_site_before_it_was_emptied": {"neighbours_A": {"Al": [2.82, 2.82, 2.82, 2.82, 2.82, 2.82, 2.82, 2.82, 2.82, 2.82, 2.82, 2.82]}, "next_atom_beyond_those_A": 3.99, "Voronoi_volume_A3": 15.9}, "nearest_atom_to_that_site_now_A": 2.73, "Zr_to_that_A": 5.63, "over_the_lowest_form_eV": {"r²SCAN": 0.04}}, {"form": "C", "Zr": {"neighbours_A": {"Al": [2.83, 2.84, 2.84, 2.85, 2.86, 2.87, 2.9, 2.9, 2.9, 2.91, 2.94]}, "next_atom_beyond_those_A": 3.75, "Voronoi_volume_A3": 18.3, "from_the_nearest_Al_site_A": 0.15}, "emptiest_Al_site_before_it_was_emptied": {"neighbours_A": {"Al": [2.82, 2.82, 2.82, 2.82, 2.82, 2.82, 2.82, 2.82, 2.82, 2.82, 2.82, 2.82]}, "next_atom_beyond_those_A": 3.99, "Voronoi_volume_A3": 15.9}, "nearest_atom_to_that_site_now_A": 2.68, "Zr_to_that_A": 2.68, "over_the_lowest_form_eV": {"r²SCAN": 0.24}}], "lowest_form_over_the_lowest_state_of_Zr_here_eV": {"r²SCAN": 0.6, "PBEsol": 0.65, "RPBE": 0.54}, "main_hops": [{"hop": 1, "between_forms": ["C", "C"], "atoms_that_move_A": [["Zr", 2.53]], "Zr_at_the_top": {"neighbours_A": {"Al": [2.71, 2.71, 2.71, 2.71, 3.07, 3.08, 3.08, 3.08]}, "next_atom_beyond_those_A": 3.64, "Voronoi_volume_A3": 20.8, "Bader_charge_e": 0.74}, "top_over_its_two_ends_eV": {"r²SCAN": [1.07, 1.07]}, "top_over_the_lowest_form_eV": {"r²SCAN": 1.31}}], "lowest_route_in_any_direction": {"hops_in_a_repeat": 5, "repeat_A": 2.83, "highest_hop": 1, "migration_barrier_eV": {"r²SCAN": 1.31, "PBEsol": 1.29, "RPBE": 1.23}}}, {"defect": "Zr as an interstitial, or on a site beside an interstitial Al atom", "not_calculated": "The learned potential put this defect's forms, and any routes that it found, over 1 eV above another's."}], "at_the_boundary": [{"defect": "Zr on a site", "searched": {"PET-MAD": {"starts": 26, "forms": 8}, "r²SCAN": {"forms": 2}}, "forms": [{"form": "A", "Zr": {"height_A": 0.87, "neighbours_A": {"Al": [2.85, 2.85, 2.86, 2.87, 2.87, 2.87, 2.93, 2.94, 3.03, 3.06, 3.06, 3.19, 3.2]}, "next_atom_beyond_those_A": 3.84, "Voronoi_volume_A3": 17.8, "from_the_nearest_Al_site_A": 0.29}, "over_the_lowest_form_eV": {"r²SCAN": 0.0}}], "lowest_form_over_the_lowest_state_of_Zr_here_eV": {"r²SCAN": 0.0, "PBEsol": 0.0, "RPBE": 0.0}}, {"defect": "Zr in place of Al, with one Al vacancy", "searched": {"PET-MAD": {"starts": 210, "forms": 158, "paths": 422}, "r²SCAN": {"forms": 24, "paths": 20, "further_tops_looked_at": 8}}, "forms": [{"form": "A", "Zr": {"height_A": 0.86, "neighbours_A": {"Al": [2.83, 2.83, 2.85, 2.85, 2.87, 2.88, 2.94, 2.94, 3.01, 3.04, 3.04, 3.17, 3.17]}, "next_atom_beyond_those_A": 4.16, "Voronoi_volume_A3": 17.6, "from_the_nearest_Al_site_A": 0.3}, "emptiest_Al_site_before_it_was_emptied": {"height_A": 1.68, "neighbours_A": {"Al": [2.7, 2.7, 2.75, 2.75, 2.76, 2.77, 2.77, 2.81, 2.81, 2.82, 2.82]}, "next_atom_beyond_those_A": 3.82, "Voronoi_volume_A3": 15.6}, "nearest_atom_to_that_site_now_A": 2.59, "Zr_to_that_A": 3.9, "over_the_lowest_form_eV": {"r²SCAN": 0.0}}, {"form": "B", "Zr": {"height_A": 1.4, "neighbours_A": {"Al": [2.84, 2.89, 2.89, 2.95, 2.95, 2.95, 2.96, 3.22, 3.23, 3.31, 3.32, 3.44, 3.5, 3.53]}, "next_atom_beyond_those_A": 3.77, "Voronoi_volume_A3": 21.0, "from_the_nearest_Al_site_A": 0.83}, "emptiest_Al_site_before_it_was_emptied": {"height_A": 0.5, "neighbours_A": {"Al": [2.7, 2.7, 2.78, 2.79, 2.79, 2.8, 2.8, 2.82, 2.82, 3.14, 3.14]}, "next_atom_beyond_those_A": 3.92, "Voronoi_volume_A3": 17.1}, "nearest_atom_to_that_site_now_A": 2.01, "Zr_to_that_A": 2.01, "over_the_lowest_form_eV": {"r²SCAN": 0.79}}, {"form": "C", "Zr": {"height_A": 1.85, "neighbours_A": {"Al": [2.84, 2.84, 2.85, 2.88, 2.93, 2.94, 3.04, 3.05, 3.1, 3.1, 3.26, 3.27]}, "next_atom_beyond_those_A": 3.64, "Voronoi_volume_A3": 19.9, "from_the_nearest_Al_site_A": 0.5}, "emptiest_Al_site_before_it_was_emptied": {"height_A": 2.07, "neighbours_A": {"Al": [2.78, 2.79, 2.81, 2.81, 2.81, 2.82, 2.82, 2.83, 2.83, 2.84, 2.84]}, "next_atom_beyond_those_A": 3.96, "Voronoi_volume_A3": 16.7}, "nearest_atom_to_that_site_now_A": 2.39, "Zr_to_that_A": 2.39, "over_the_lowest_form_eV": {"r²SCAN": 1.09}}, {"form": "D", "Zr": {"height_A": 0.59, "neighbours_A": {"Al": [2.79, 2.79, 2.82, 2.82, 2.88, 2.89, 2.98, 2.99, 3.08, 3.21, 3.62, 3.62]}, "next_atom_beyond_those_A": 4.09, "Voronoi_volume_A3": 20.3, "from_the_nearest_Al_site_A": 0.25, "Bader_charge_e": 0.88}, "emptiest_Al_site_before_it_was_emptied": {"height_A": 2.07, "neighbours_A": {"Al": [2.78, 2.79, 2.81, 2.81, 2.81, 2.82, 2.82, 2.83, 2.83, 2.84, 2.84]}, "next_atom_beyond_those_A": 3.96, "Voronoi_volume_A3": 16.7}, "nearest_atom_to_that_site_now_A": 2.54, "Zr_to_that_A": 2.54, "over_the_lowest_form_eV": {"r²SCAN": 1.3}}], "main_hops": [{"hop": 1, "between_forms": ["C", "C"], "atoms_that_move_A": [["Zr", 1.93]], "Zr_at_the_top": {"height_A": 1.84, "neighbours_A": {"Al": [2.83, 2.87, 2.88, 2.9, 2.91, 2.98, 3.04, 3.09, 3.12, 3.16]}, "next_atom_beyond_those_A": 3.52, "Voronoi_volume_A3": 21.0}, "top_over_its_two_ends_eV": {"r²SCAN": [0.13, 0.13]}, "top_over_the_lowest_form_eV": {"r²SCAN": 1.22}}, {"hop": 2, "between_forms": ["one that isn't listed", "one that isn't listed"], "atoms_that_move_A": [["Al", 2.83], ["Zr", 2.41]], "Zr_at_the_top": {"height_A": 0.19, "neighbours_A": {"Al": [2.81, 2.83, 2.85, 2.86, 2.87, 2.87, 2.9, 2.92, 2.92, 2.97, 3.0, 3.3]}, "next_atom_beyond_those_A": 3.91, "Voronoi_volume_A3": 17.7, "Bader_charge_e": 0.83}, "top_over_the_lowest_form_eV": {"r²SCAN": 1.3}}, {"hop": 3, "between_forms": ["one that isn't listed", "one that isn't listed"], "atoms_that_move_A": [["Zr", 2.46]], "Zr_at_the_top": {"height_A": 1.04, "neighbours_A": {"Al": [2.82, 2.82, 2.83, 2.84, 3.0, 3.01, 3.23, 3.25, 3.28, 3.35, 3.42, 3.46]}, "next_atom_beyond_those_A": 3.91, "Voronoi_volume_A3": 22.0, "Bader_charge_e": 0.97}, "top_over_the_lowest_form_eV": {"r²SCAN": 1.3}}, {"hop": 4, "between_forms": ["one that isn't listed", "one that isn't listed"], "atoms_that_move_A": [["Al", 2.91]], "Al_at_the_top": {"height_A": 2.05, "neighbours_A": {"Al": [2.64, 2.75, 2.76, 2.84, 2.87, 2.98, 2.99, 3.0]}, "next_atom_beyond_those_A": 3.48, "Voronoi_volume_A3": 20.7}, "top_over_the_lowest_form_eV": {"r²SCAN": 1.36}}, {"hop": 5, "between_forms": ["B", "D"], "atoms_that_move_A": [["Zr", 1.77]], "Zr_at_the_top": {"height_A": 0.8, "neighbours_A": {"Al": [2.8, 2.8, 2.84, 2.85, 2.91, 2.96, 2.98]}, "next_atom_beyond_those_A": 3.32, "Voronoi_volume_A3": 21.6, "Bader_charge_e": 0.97}, "top_over_its_two_ends_eV": {"r²SCAN": [0.59, 0.07]}, "top_over_the_lowest_form_eV": {"r²SCAN": 1.38}}], "lowest_route_along_[1-10]": {"hops_in_a_repeat": 3, "repeat_A": {"[1-10]": 2.83, "[11-1]": 0.0}, "highest_hop": 1, "migration_barrier_eV": {"r²SCAN": 1.22, "PBEsol": 1.26, "RPBE": 1.17}}, "lowest_route_along_[11-1]": {"hops_in_a_repeat": 20, "repeat_A": {"[1-10]": 0.0, "[11-1]": 6.92}, "highest_hop": 5, "migration_barrier_eV": {"r²SCAN": 1.38, "PBEsol": 1.42, "RPBE": 1.33}}}, {"defect": "Zr as an interstitial, or on a site beside an interstitial Al atom", "searched": {"PET-MAD": {"starts": 163, "forms": 73, "paths": 1024}, "r²SCAN": {"forms": 23, "paths": 13, "further_tops_looked_at": 13}}, "forms": [{"form": "A", "Zr": {"height_A": 1.45, "neighbours_A": {"Al": [2.87, 2.9, 2.9, 2.91, 2.93, 2.94, 2.95, 2.95, 3.02, 3.02, 3.07, 3.11, 3.24]}, "next_atom_beyond_those_A": 3.84, "Voronoi_volume_A3": 18.5, "from_the_nearest_Al_site_A": 0.99}, "Al_atom_farthest_off_a_site": {"height_A": 0.68, "neighbours_A": {"Al": [2.44, 2.57, 2.62, 2.67, 2.75, 2.76, 2.79, 2.96], "Zr": [2.95]}, "next_atom_beyond_those_A": 3.18, "Voronoi_volume_A3": 15.6, "from_the_nearest_Al_site_A": 1.68}, "Zr_to_that_A": 2.95, "host_atoms_well_off_their_sites": 8, "over_the_lowest_form_eV": {"r²SCAN": 0.0}}, {"form": "B", "Zr": {"height_A": 0.97, "neighbours_A": {"Al": [2.86, 2.9, 2.9, 2.91, 2.92, 2.94, 2.95, 2.95, 3.01, 3.01, 3.07, 3.12, 3.29]}, "next_atom_beyond_those_A": 3.82, "Voronoi_volume_A3": 18.5, "from_the_nearest_Al_site_A": 0.21}, "Al_atom_farthest_off_a_site": {"height_A": 0.61, "neighbours_A": {"Al": [2.44, 2.52, 2.58, 2.71, 2.72, 2.72, 2.76, 2.77], "Zr": [3.01]}, "next_atom_beyond_those_A": 3.31, "Voronoi_volume_A3": 15.3, "from_the_nearest_Al_site_A": 1.83}, "Zr_to_that_A": 3.01, "host_atoms_well_off_their_sites": 1, "over_the_lowest_form_eV": {"r²SCAN": 0.0}}, {"form": "C", "Zr": {"height_A": 1.91, "neighbours_A": {"Al": [2.83, 2.87, 2.91, 2.92, 2.93, 2.93, 2.94, 2.94, 3.0, 3.02, 3.05, 3.07]}, "next_atom_beyond_those_A": 3.76, "Voronoi_volume_A3": 18.7, "from_the_nearest_Al_site_A": 1.45}, "Al_atom_farthest_off_a_site": {"height_A": 0.35, "neighbours_A": {"Al": [2.49, 2.59, 2.69, 2.7, 2.7, 2.72, 2.74, 2.84, 2.93, 3.1]}, "next_atom_beyond_those_A": 3.42, "Voronoi_volume_A3": 15.8, "from_the_nearest_Al_site_A": 1.73}, "Zr_to_that_A": 4.49, "host_atoms_well_off_their_sites": 8, "over_the_lowest_form_eV": {"r²SCAN": 0.36}}, {"form": "D", "Zr": {"height_A": 0.41, "neighbours_A": {"Al": [2.79, 2.8, 2.84, 2.85, 2.89, 2.89, 2.91, 2.94, 2.95, 2.96, 3.1, 3.2]}, "next_atom_beyond_those_A": 3.67, "Voronoi_volume_A3": 18.1, "from_the_nearest_Al_site_A": 0.25}, "Al_atom_farthest_off_a_site": {"height_A": 0.65, "neighbours_A": {"Al": [2.46, 2.53, 2.6, 2.64, 2.7, 2.78, 2.87, 2.87, 3.15], "Zr": [2.8]}, "next_atom_beyond_those_A": 3.64, "Voronoi_volume_A3": 15.5, "from_the_nearest_Al_site_A": 1.74}, "Zr_to_that_A": 2.8, "host_atoms_well_off_their_sites": 1, "over_the_lowest_form_eV": {"r²SCAN": 0.55}}, {"form": "E", "Zr": {"height_A": 1.81, "neighbours_A": {"Al": [2.78, 2.83, 2.84, 2.88, 2.89, 2.9, 2.93, 2.97, 3.03, 3.09, 3.09, 3.17]}, "next_atom_beyond_those_A": 3.61, "Voronoi_volume_A3": 18.5, "from_the_nearest_Al_site_A": 0.42}, "Al_atom_farthest_off_a_site": {"height_A": 0.56, "neighbours_A": {"Al": [2.47, 2.48, 2.6, 2.68, 2.7, 2.72, 2.72, 2.79, 2.94]}, "next_atom_beyond_those_A": 3.44, "Voronoi_volume_A3": 15.4, "from_the_nearest_Al_site_A": 1.85}, "Zr_to_that_A": 4.6, "host_atoms_well_off_their_sites": 1, "over_the_lowest_form_eV": {"r²SCAN": 0.67}}, {"form": "F", "Zr": {"height_A": 1.87, "neighbours_A": {"Al": [2.72, 2.72, 2.8, 2.81, 2.81, 2.85, 2.86, 2.92, 3.1, 3.1, 3.21, 3.27]}, "next_atom_beyond_those_A": 4.02, "Voronoi_volume_A3": 17.7, "from_the_nearest_Al_site_A": 1.47}, "host_atoms_well_off_their_sites": 5, "over_the_lowest_form_eV": {"r²SCAN": 1.32}}, {"form": "G", "Zr": {"height_A": 0.47, "neighbours_A": {"Al": [2.54, 2.73, 2.74, 2.82, 2.83, 3.14, 3.15, 3.18, 3.18, 3.22, 3.23, 3.24, 3.25, 3.25, 3.27]}, "next_atom_beyond_those_A": 4.27, "Voronoi_volume_A3": 17.8, "from_the_nearest_Al_site_A": 1.6}, "host_atoms_well_off_their_sites": 2, "over_the_lowest_form_eV": {"r²SCAN": 1.42}}], "main_hops": [{"hop": 1, "between_forms": ["C", "E"], "atoms_that_move_A": [["Al", 1.58], ["Al", 1.49], ["Al", 1.46], ["Al", 1.43], ["Al", 1.42], ["Zr", 1.4], ["Al", 1.29], ["Al", 1.23], ["Al", 1.05], ["Al", 0.81]], "Zr_at_the_top": {"height_A": 1.97, "neighbours_A": {"Al": [2.78, 2.83, 2.84, 2.87, 2.89, 2.92, 2.95, 3.02, 3.1, 3.11, 3.16, 3.18, 3.26, 3.56]}, "next_atom_beyond_those_A": 4.26, "Voronoi_volume_A3": 18.3}, "top_over_its_two_ends_eV": {"r²SCAN": [0.59, 0.28]}, "top_over_the_lowest_form_eV": {"r²SCAN": 0.96}}, {"hop": 2, "between_forms": ["C", "F"], "atoms_that_move_A": [["Al", 1.72], ["Al", 1.68], ["Al", 1.55], ["Al", 1.45], ["Al", 1.41], ["Al", 1.28], ["Al", 1.11], ["Al", 1.06], ["Al", 0.99]], "Al_at_the_top": {"height_A": 1.47, "neighbours_A": {"Al": [2.6, 2.68, 2.7, 2.74, 2.75, 2.78, 2.83, 2.85, 2.95, 2.99, 3.16]}, "next_atom_beyond_those_A": 3.81, "Voronoi_volume_A3": 16.2}, "top_over_its_two_ends_eV": {"r²SCAN": [1.03, 0.08]}, "top_over_the_lowest_form_eV": {"r²SCAN": 1.4}}, {"hop": 3, "between_forms": ["G", "one that isn't listed"], "atoms_that_move_A": [["Al", 2.22], ["Zr", 1.69], ["Al", 1.33]], "Zr_at_the_top": {"height_A": 0.19, "neighbours_A": {"Al": [2.6, 2.75, 2.79, 2.8, 2.81, 2.99, 3.02, 3.07, 3.19, 3.2]}, "next_atom_beyond_those_A": 3.42, "Voronoi_volume_A3": 18.7}, "top_over_the_lowest_form_eV": {"r²SCAN": 1.56}}, {"hop": 4, "between_forms": ["one that isn't listed", "one that isn't listed"], "atoms_that_move_A": [["Al", 2.89], ["Al", 2.58], ["Zr", 1.11]], "Zr_at_the_top": {"height_A": 0.83, "neighbours_A": {"Al": [2.54, 2.69, 2.72, 2.75, 2.83, 2.89, 2.9, 3.0, 3.03, 3.05]}, "next_atom_beyond_those_A": 3.35, "Voronoi_volume_A3": 17.2}, "top_over_the_lowest_form_eV": {"r²SCAN": 1.58}}, {"hop": 5, "between_forms": ["one that isn't listed", "one that isn't listed"], "atoms_that_move_A": [["Al", 2.36], ["Al", 2.15], ["Zr", 1.88], ["Al", 1.04], ["Al", 0.8]], "Zr_at_the_top": {"height_A": 0.43, "neighbours_A": {"Al": [2.6, 2.7, 2.76, 2.78, 2.84, 2.97, 3.02, 3.02, 3.03, 3.25]}, "next_atom_beyond_those_A": 3.33, "Voronoi_volume_A3": 18.4}, "top_over_the_lowest_form_eV": {"r²SCAN": 1.62}}, {"hop": 6, "between_forms": ["D", "G"], "atoms_that_move_A": [["Al", 2.28], ["Zr", 1.83], ["Al", 1.21], ["Al", 0.81]], "Zr_at_the_top": {"height_A": 0.63, "neighbours_A": {"Al": [2.58, 2.73, 2.79, 2.8, 2.87, 2.91, 2.91, 3.02, 3.06, 3.16, 3.26]}, "next_atom_beyond_those_A": 3.45, "Voronoi_volume_A3": 17.9}, "top_over_its_two_ends_eV": {"r²SCAN": [1.08, 0.21]}, "top_over_the_lowest_form_eV": {"r²SCAN": 1.63}}], "lowest_route_along_[1-10]": {"highest_hop": 2, "migration_barrier_eV": {"r²SCAN": 1.4, "PBEsol": 1.16, "RPBE": 1.11}}, "lowest_route_along_[11-1]": {"highest_hop": 6, "migration_barrier_eV": {"r²SCAN": 1.63, "PBEsol": 1.49, "RPBE": 1.44}}}], "result": {"in the perfect crystal": {"carried_in_r²SCAN_by": "Zr in place of Al, with one Al vacancy", "activation_energy_eV": {"r²SCAN": 1.91, "PBEsol": 1.95, "RPBE": 1.77}}, "along [1-10]": {"carried_in_r²SCAN_by": "Zr in place of Al, with one Al vacancy", "activation_energy_eV": {"r²SCAN": 1.62, "PBEsol": 1.69, "RPBE": 1.51}}, "along [11-1]": {"carried_in_r²SCAN_by": "Zr in place of Al, with one Al vacancy", "activation_energy_eV": {"r²SCAN": 1.77, "PBEsol": 1.85, "RPBE": 1.68}}, "segregation_energy_eV_negative_if_bound": {"r²SCAN": -0.59, "PBEsol": -0.44, "RPBE": -0.42}, "easiest_top_over_the_lowest_state_in_the_perfect_crystal_eV": {"r²SCAN": 1.03, "PBEsol": 1.24, "RPBE": 1.09}, "easiest_direction_less_the_perfect_crystal_eV": {"r²SCAN": -0.29, "PBEsol": -0.26, "RPBE": -0.26}, "agreement": "The methods agree on the sign. In r²SCAN, PBEsol and RPBE the activation energy is lower along the boundary. They span 0.03 eV, or 10% of the largest.", "with_the_segregation_energy_counted": {"about": "That difference plus the segregation energy is the change in the activation energy of the flux of Zr, while it's dilute and in equilibrium with the perfect crystal. A strongly bound one soon fills its sites, and then gains less.", "easiest_direction_less_the_perfect_crystal_eV": {"r²SCAN": -0.88, "PBEsol": -0.7, "RPBE": -0.67}, "agreement": "The methods agree on the sign. In r²SCAN, PBEsol and RPBE that flux has a lower activation energy along the boundary. They span 0.21 eV, or 24% of the largest."}, "log10_rates": {"about": "The common logarithm of (kT/h) exp(−E/kT), per second, with that activation energy as E. The prefactor is assumed, and entropies and correlation are left out, so it may be off by a few powers of ten.", "at_100_C": {"easiest direction": {"r²SCAN": -9.0, "PBEsol": -9.9, "RPBE": -7.5, "spread": 2.4}, "perfect crystal": {"r²SCAN": -12.9, "PBEsol": -13.4, "RPBE": -11.0, "spread": 2.4}}, "at_400_C": {"easiest direction": {"r²SCAN": 1.0, "PBEsol": 0.5, "RPBE": 1.8, "spread": 1.3}, "perfect crystal": {"r²SCAN": -1.2, "PBEsol": -1.5, "RPBE": -0.1, "spread": 1.4}}}}, "structures": {"of": "Zr in place of Al, with one Al vacancy, at the boundary, relaxed in r²SCAN", "cell_A": [[5.6493, 6.9189, 0.0], [-5.6493, 6.9189, 0.0], [0.0, 0.0, 26.7754]], "boundary_at_z_A": 13.39, "symbols": "Al Al Al Al Al Al Al Al Al Al Al Al Al Al Al Al Al Al Al Al Al Al Al Al Al Al Al Al Al Al Al Al Al Al Al Al Al Al Al Al Al Al Al Al Al Al Al Al Al Al Al Al Al Al Al Al Al Al Al Al Al Al Al Al Al Al Al Al Al Al Al Al Al Al Al Al Al Al Al Al Al Al Al Al Al Al Al Al Al Al Al Al Al Al Al Al Al Al Al Al Al Al Al Al Al Al Al Al Al Al Al Al Al Al Al Al Al Al Al Al Al Al Al Al Al Al Zr", "lowest_form_A": [[-0.71, 11.77, 0.65], [-2.12, 9.58, 1.68], [-2.12, 13.43, 25.64], [-0.71, 8.85, 26.27], [2.12, 4.85, 0.65], [0.71, 2.66, 1.68], [0.71, 6.51, 25.64], [2.12, 1.93, 26.27], [2.12, 11.77, 0.65], [0.71, 9.58, 1.68], [0.71, 13.43, 25.64], [2.12, 8.85, 26.27], [4.94, 11.77, 0.65], [3.53, 9.58, 1.68], [3.53, 13.43, 25.64], [4.94, 8.85, 26.27], [-0.7, 7.24, 2.22], [-2.12, 11.9, 3.16], [-0.7, 9.56, 4.06], [-2.12, 7.24, 4.78], [-0.71, 11.87, 5.62], [-2.13, 9.54, 6.47], [-0.71, 7.22, 7.31], [-2.13, 11.84, 8.06], [-0.72, 9.52, 8.88], [-2.13, 7.21, 9.83], [-0.72, 11.8, 10.48], [-2.12, 9.51, 11.33], [-2.12, 11.84, 12.88], [-2.14, 9.15, 14.07], [-0.72, 11.29, 15.13], [-2.14, 13.61, 15.5], [-0.72, 8.91, 16.53], [-2.13, 11.23, 17.46], [-0.72, 13.56, 18.09], [-2.12, 8.88, 18.97], [-0.71, 11.21, 19.85], [-2.13, 13.5, 20.6], [-0.71, 8.87, 21.42], [-2.13, 11.18, 22.26], [-0.7, 13.48, 23.1], [-2.12, 8.86, 23.86], [-0.7, 11.16, 24.69], [2.12, 0.32, 2.23], [0.71, 4.97, 3.16], [2.12, 2.64, 4.06], [0.71, 0.33, 4.79], [2.11, 4.95, 5.63], [0.7, 2.62, 6.48], [2.11, 0.31, 7.28], [0.69, 4.93, 8.12], [2.12, 2.59, 8.92], [0.7, 0.28, 9.8], [2.1, 4.9, 10.53], [0.69, 2.6, 11.34], [2.06, 0.33, 12.42], [0.7, 4.81, 12.97], [0.65, 2.22, 14.05], [2.12, 4.33, 15.12], [0.65, 6.63, 15.32], [2.13, 1.96, 16.5], [0.65, 4.3, 17.37], [2.1, 6.59, 18.1], [0.7, 1.98, 18.96], [2.1, 4.28, 19.82], [0.7, 6.57, 20.6], [2.11, 1.96, 21.41], [0.7, 4.26, 22.26], [2.12, 6.56, 23.09], [0.71, 1.94, 23.85], [2.12, 4.24, 24.69], [2.12, 7.24, 2.23], [0.71, 11.9, 3.16], [2.12, 9.56, 4.06], [0.7, 7.25, 4.79], [2.12, 11.86, 5.62], [0.7, 9.54, 6.47], [2.11, 7.23, 7.28], [0.7, 11.84, 8.06], [2.09, 9.51, 8.91], [0.68, 7.21, 9.82], [2.1, 11.81, 10.52], [0.68, 9.51, 11.33], [2.15, 7.26, 12.42], [0.67, 11.83, 12.88], [0.7, 9.14, 14.08], [2.08, 11.26, 15.12], [0.69, 13.61, 15.51], [2.08, 8.88, 16.5], [0.69, 11.23, 17.46], [2.11, 13.51, 18.1], [0.69, 8.88, 18.97], [2.13, 11.2, 19.82], [0.71, 13.5, 20.6], [2.12, 8.87, 21.42], [0.71, 11.18, 22.26], [2.12, 13.48, 23.09], [0.71, 8.85, 23.86], [2.12, 11.16, 24.69], [4.94, 7.24, 2.23], [3.54, 11.89, 3.16], [4.94, 9.56, 4.07], [3.52, 7.25, 4.79], [4.94, 11.87, 5.65], [3.52, 9.54, 6.48], [4.93, 7.24, 7.28], [3.52, 11.84, 8.12], [4.93, 9.51, 8.92], [3.51, 7.2, 9.8], [4.93, 11.85, 10.57], [3.51, 9.52, 11.34], [4.93, 7.28, 12.35], [3.5, 11.74, 12.96], [3.56, 9.15, 14.06], [3.56, 13.56, 15.32], [4.93, 8.97, 16.47], [3.56, 11.22, 17.36], [4.93, 13.51, 18.0], [3.52, 8.89, 18.96], [4.93, 11.2, 19.82], [3.54, 13.49, 20.6], [4.94, 8.88, 21.41], [3.54, 11.17, 22.26], [4.95, 13.48, 23.1], [3.53, 8.85, 23.85], [4.95, 11.15, 24.69], [-0.72, 7.22, 12.53]], "top_of_the_easiest_route_A": [[-0.71, 11.77, 0.65], [-2.12, 9.58, 1.68], [-2.12, 13.43, 25.64], [-0.71, 8.85, 26.27], [2.12, 4.85, 0.65], [0.71, 2.66, 1.68], [0.71, 6.51, 25.64], [2.12, 1.93, 26.27], [2.12, 11.77, 0.65], [0.71, 9.58, 1.68], [0.71, 13.43, 25.64], [2.12, 8.85, 26.27], [4.94, 11.77, 0.65], [3.53, 9.58, 1.68], [3.53, 13.43, 25.64], [4.94, 8.85, 26.27], [-0.71, 7.24, 2.2], [-2.13, 11.9, 3.14], [-0.72, 9.57, 4.04], [-2.14, 7.26, 4.76], [-0.73, 11.88, 5.59], [-2.15, 9.57, 6.44], [-0.76, 7.25, 7.25], [-2.14, 11.87, 8.0], [-0.83, 9.52, 8.95], [-2.16, 7.19, 9.73], [-0.76, 11.8, 10.47], [-0.91, 7.22, 12.25], [-2.14, 11.72, 12.83], [-2.05, 9.02, 14.12], [-0.72, 11.22, 15.11], [-2.12, 13.53, 15.66], [-0.68, 8.88, 16.57], [-2.12, 11.2, 17.47], [-0.7, 13.51, 18.18], [-2.11, 8.87, 19.0], [-0.7, 11.18, 19.86], [-2.11, 13.49, 20.66], [-0.7, 8.87, 21.45], [-2.11, 11.18, 22.29], [-0.7, 13.48, 23.12], [-2.11, 8.85, 23.87], [-0.7, 11.15, 24.71], [2.11, 0.32, 2.22], [0.69, 4.99, 3.14], [2.1, 2.65, 4.05], [0.68, 0.34, 4.75], [2.09, 4.97, 5.58], [0.66, 2.64, 6.42], [2.08, 0.31, 7.21], [0.65, 4.94, 8.0], [2.05, 2.65, 8.76], [0.72, 0.36, 9.78], [2.08, 4.89, 10.4], [2.12, -0.1, 13.22], [0.74, 4.62, 12.75], [0.72, 2.11, 14.04], [2.12, 4.32, 15.1], [0.71, 6.61, 15.68], [2.12, 1.98, 16.55], [0.71, 4.28, 17.47], [2.12, 6.59, 18.19], [0.71, 1.95, 19.0], [2.13, 4.27, 19.87], [0.72, 6.57, 20.66], [2.12, 1.95, 21.45], [0.72, 4.25, 22.29], [2.13, 6.56, 23.13], [0.72, 1.94, 23.87], [2.13, 4.23, 24.71], [2.11, 7.24, 2.21], [0.69, 11.9, 3.14], [2.1, 9.57, 4.05], [0.68, 7.26, 4.76], [2.09, 11.86, 5.6], [0.66, 9.55, 6.47], [2.08, 7.25, 7.24], [0.66, 11.86, 8.06], [2.03, 9.52, 8.89], [0.66, 7.18, 9.74], [2.06, 11.8, 10.5], [0.54, 9.41, 11.3], [2.03, 7.14, 12.31], [0.61, 11.59, 12.84], [0.73, 8.92, 14.04], [2.13, 11.19, 15.06], [0.7, 13.54, 15.65], [2.13, 8.88, 16.55], [0.72, 11.19, 17.45], [2.12, 13.51, 18.14], [0.72, 8.88, 19.01], [2.13, 11.19, 19.86], [0.72, 13.49, 20.65], [2.13, 8.88, 21.45], [0.72, 11.17, 22.29], [2.13, 13.47, 23.12], [0.71, 8.85, 23.87], [2.13, 11.15, 24.71], [4.93, 7.24, 2.19], [3.51, 11.9, 3.15], [4.92, 9.57, 4.04], [3.51, 7.26, 4.76], [4.91, 11.88, 5.59], [3.5, 9.54, 6.46], [4.92, 7.25, 7.26], [3.47, 11.84, 8.04], [4.9, 9.53, 8.91], [3.51, 7.18, 9.75], [4.91, 11.79, 10.45], [3.45, 9.4, 11.27], [5.11, 7.26, 12.25], [3.61, 11.56, 12.82], [3.56, 8.9, 14.0], [4.97, 11.21, 15.08], [3.56, 13.53, 15.65], [4.94, 8.89, 16.54], [3.53, 11.19, 17.44], [4.95, 13.51, 18.18], [3.54, 8.88, 19.0], [4.95, 11.18, 19.86], [3.54, 13.49, 20.65], [4.95, 8.87, 21.45], [3.54, 11.17, 22.29], [4.95, 13.47, 23.12], [3.54, 8.85, 23.87], [4.96, 11.15, 24.71], [-3.31, 9.16, 11.54]]}, "notes_on_the_results": {"doubts": ["For Zr in place of Al, with one Al vacancy, at the boundary: in this narrow cell it can travel through its periodic image, by a closed row of displaced atoms or by leaving a part of itself behind, which is no lone defect's route. Such forms, and the hops whose proposed paths do so, were set aside. ", "For Zr as an interstitial, or on a site beside an interstitial Al atom, at the boundary: its highest hop along [1-10] moves 9 atoms at once, by 12.2 Å in all, in a cell only 8.9 Å wide, so its barrier may depend on that width."]}, "run_times": ["search for forms and paths on the learned potential PET-MAD, 31 runs (107 to 129 atoms): 2 to 3,318 s each on 8 vCPUs (AMD EPYC, Intel Xeon).", "search for forms and paths on the learned potential PET-MAD, 3 runs (127 to 129 atoms): 543 to 8,985 s each on 16 vCPUs (AMD EPYC, Intel Xeon).", "force constants on the learned potential PET-MAD, from which DFT's optimiser starts, 26 runs (127 to 129 atoms): 35 to 210 s each on 8 vCPUs (AMD EPYC, Intel Xeon).", "r²SCAN relaxations of forms, paths and saddles in the DFT code, 35 runs (127 to 129 atoms): 9 to 84 s each on one H100.", "r²SCAN single point, with a search for lower electronic states, in the DFT code, 31 runs (107 to 256 atoms): 14 to 37 s each on one H100.", "PBEsol stresses of the perfect crystal, for its lattice, in the DFT code (1 atoms): 4 s on 16 vCPUs (AMD EPYC).", "PBEsol single point, with a search for lower electronic states, in the DFT code, 14 runs (107 to 129 atoms): 12 to 25 s each on one H100.", "RPBE stresses of the perfect crystal, for its lattice, in the DFT code (1 atoms): 4 s on 16 vCPUs (AMD EPYC).", "RPBE single point, with a search for lower electronic states, in the DFT code, 14 runs (107 to 129 atoms): 12 to 24 s each on one H100.", "r²SCAN single point, with a search for lower electronic states, in the DFT code (128 atoms): 12 s on one H200.", "PBEsol single point, with a search for lower electronic states, in the DFT code (128 atoms): 16 s on one H200.", "RPBE single point, with a search for lower electronic states, in the DFT code (128 atoms): 12 s on one H200.", "r²SCAN relaxations of forms, paths and saddles in the DFT code, 6 runs (107 to 108 atoms): 71 to 153 s each on 8 vCPUs (AMD EPYC 9755).", "r²SCAN single point, with a search for lower electronic states, in the DFT code (108 atoms): 95 s on 8 vCPUs (AMD EPYC).", "PBEsol single point, with a search for lower electronic states, in the DFT code (108 atoms): 39 s on 8 vCPUs (AMD EPYC).", "RPBE single point, with a search for lower electronic states, in the DFT code (108 atoms): 50 s on 8 vCPUs (AMD EPYC).", "r²SCAN relaxation, 2 runs (108 to 256 atoms): 42 to 106 s each on 8 vCPUs (AMD EPYC 9755)."]}